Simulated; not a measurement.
{"formula": "Sr2ZnNbO6", "space_group": "C2/m", "property": "magnetic ground state among collinear orders", "method": {"name": "r²SCAN", "program": "dft", "known_error": "On oxides and halides that come out as metals without a U in our tests, it told rightly whether a magnet has a net moment or is an antiferromagnet in 25 of 44, and gave moments to 32 of 38 that have no magnetic order. Its competing phases and elements may have used any of our builds. Put on one zero, their energies agreed within 0.13 meV per atom in nine of ten, but about one magnetic run in fifty ended in another state."}, "notes": ["The moments are spins alone, and a site's is that within a sphere whose radius is about 0.4 of its atom's shortest bond.", "A label such as O1 counts that element's sites, in the structure's order.", "Without a U, r²SCAN can turn an insulating oxide or halide with moments into a metal.", "r²SCAN can give a metal moments that are too large, or that the real one lacks, and can choose the wrong order."], "caution": "Some of these results are doubtful; see the notes after them.", "structure": {"cell": {"a": 9.73, "b": 5.605, "c": 5.65, "beta": 125.48}, "sites": [["Sr", "4i", 0.2507, 0, 0.7532], ["Zn", "2a", 0, 0, 0], ["Nb", "2d", 0, 0.5, 0.5], ["O", "4i", 0.2536, 0, 0.3037], ["O", "8j", 0.0261, 0.2529, 0.7721]], "relaxed_in": "r²SCAN", "starting_structure": "a calculated one from the Open Quantum Materials Database"}, "values": {"magnetic_order": "ferromagnetic", "kind_of_order_is_decided_in_this_method": false, "net_moment_μB_per_formula_unit": 1.0, "magnetisation_T": 0.093, "site_moments_μB": {"Zn": 0.15, "O1": 0.15, "O2": 0.14}, "spin_polarisation_at_fermi_level_percent": -89, "whole_band_gap_of_the_insulating_spin_eV": 4.21, "list_of_orders": [{"order": "parallel spins", "energy_meV_per_magnetic_atom": 0}, {"order": "no moments", "energy_meV_per_magnetic_atom": 50}]}, "ground_state": {"method": "r²SCAN", "program": "dft", "energy_above_hull_meV_per_atom": 69}, "notes_on_the_results": {"notes": ["A rougher run with slight opposed spins ended close enough in energy to parallel spins that those may not be the lowest, so the kind of order isn't decided.", "By their coarse meshes of k-points, the list's energies can be several meV off.", "The polarisation is averaged over about 0.1 eV, and is negative since it favours the minority spin.", "This is the lowest state found from eight collinear starts. The list's distances and energies, per Zn, are from rougher runs with fewer k-points, on the structure relaxed from parallel spins. With the full k-points, and relaxed only where that promised a gain, the best other state lies 24 meV per Zn higher. One rougher run, whose opposed spins are slight within the atomic spheres, ended 9.0 meV per Zn above parallel spins, and isn't counted among the other states. So parallel spins may lead by less or not at all.", "It is a half-metal, with its gap in the majority spin. The polarisation's average reaches an edge of that gap, so the polarisation isn't a half-metal's 100% in the other spin, and the crystal may only be near one."]}}